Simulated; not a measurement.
{"formula": "Cs2ScI5", "space_group": "I4mm", "property": "spin–orbit splittings at the band edges", "method": {"name": "r²SCAN with spin–orbit coupling", "program": "dft", "known_error": "In our tests on 11 semiconductors with no atom heavier than tellurium, r²SCAN's split-off energies were typically 5% under the measured ones (in Carrier and Wei, arXiv:cond-mat/0403409), while its gaps are usually too narrow, and its spin splittings have had only one test against measurement (Sakano et al., arXiv:1205.3005)."}, "notes": ["The bands, and so the gap, were made self-consistent with spin–orbit coupling, with no atom moved.", "Coordinates of k are in the reciprocal axes of the conventional cell.", "The remaining notes are on the crystal's structure and ground state.", "The gap of a halide in r²SCAN+rVV10 is typically 25 to 35% too narrow, by our tests.", "With spin–orbit coupling a gap in r²SCAN+rVV10 is usually too narrow, so it needn't be nearer the real one than the gap without."], "structure": {"cell": {"a": 8.562, "c": 10.701}, "sites": [["Cs", "4b", 0, 0.5, 0], ["Sc", "2a", 0, 0, 0.207], ["I", "2a", 0, 0, 0.9573], ["I", "8c", 0.2316, 0.2316, 0.2534]], "relaxed_in": "r²SCAN+rVV10", "starting_structure": "a calculated one from the Alexandria database"}, "values": {"r²SCAN_gap_without_the_coupling_eV": 2.9, "r²SCAN_gap_with_the_coupling_eV": 2.67, "valence_top_at": "Γ", "conduction_bottom_at": "near k = (0, 0, 0.58)", "valence_spin_splitting_meV": 0, "valence_spin_splitting_coefficient_α_eV_Å": "under 0.05", "conduction_spin_splitting_meV": 0}, "ground_state": {"method": "r²SCAN+rVV10", "program": "dft", "energy_above_hull_meV_per_atom": 66, "magnetic_order": "none"}, "notes_on_the_results": {"notes": ["Without the coupling, the valence edge at Γ has three levels within 12 meV. With it, the second pair of levels there lies 76 meV lower than the first, and the third 444 meV lower. The closest fit to one threefold level has a split-off energy of 405 meV. That doesn't count as a value, since without the coupling another level lies 476 meV lower, and the coupling here may be strong enough to mingle the two.", "Without the coupling, the conduction edge isn't a threefold level that lies clear of the other bands, so it gets no split-off energy.", "Spins at the valence edge: the band's two branches lie within 1 meV of each other. Near Γ they have no splitting that is linear in k, or one with a coefficient under 0.05 eV Å. The fit gives about 0.006, which is too small to be resolved here.", "Spins at the conduction edge: the band's two branches lie within 1 meV of each other. The edge is a valley away from the k-points at which time reversal makes them meet, so it has no linear coefficient."]}, "run_times": {"this_property": ["r²SCAN single point, 2 runs (8 atoms): 12 s (3×3×3 k-mesh) and 23 s (5×5×5 k-mesh) on 4 vCPUs (Intel Xeon).", "r²SCAN single point with band energies, 2 runs (8 atoms, 3×3×3 k-mesh): 14 s (bands at 11 k-points) and 33 s (bands at 37 k-points) on 4 vCPUs (Intel Xeon).", "r²SCAN+SOC single point with band energies (8 atoms, 3×3×3 k-mesh, with a search for the band edges over many further k-points): 46 s on 16 vCPUs (Intel Xeon).", "Together these used 18 vCPU-minutes."]}}